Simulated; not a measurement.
{"formula": "Cr3TeO8", "space_group": "P6_3mc", "property": "refractive index and optical absorption", "method": {"name": "r²SCAN+U by independent particles, moved to HSE06's gap, without excitons, local fields, phonons or spin–orbit coupling", "program": "dft", "known_error": "We have no test on magnets, and in our tests on 54 other crystals with direct gaps over 1.2 eV, it missed the refractive index measured below the gap by 3% on average."}, "notes": ["HSE06 can hold up moments and open a false gap in a compound that is really a metal, as many with one d electron or a mixed valence are.", "The onsets share the error of HSE06's gap. In our tests on 44 magnetic insulators of 3d metals, HSE06 missed the measured gap, mostly an edge of absorption, by 0.7 eV on average, and was usually too wide.", "Coordinates of k are in the reciprocal axes of the conventional cell.", "The remaining notes are on the crystal's structure and ground state.", "In our tests on oxides, the gap in r²SCAN with a U missed measured ones by 0.5 eV on average, and was about as often too wide as too narrow.", "r²SCAN+U can choose the wrong magnetic order, or give one to a crystal that really has none."], "caution": "Some of these results are doubtful; see the notes after them.", "structure": {"cell": {"a": 5.877, "c": 9.05}, "sites": [["Cr", "6c", 0.1706, 0.8294, 0], ["Te", "2b", "1/3", "2/3", 0.2774], ["O", "2a", 0, 0, 0.0806], ["O", "2b", "1/3", "2/3", 0.8953], ["O", "6c", 0.172, 0.828, 0.3845], ["O", "6c", 0.4783, 0.5217, 0.1311]], "relaxed_in": "r²SCAN+U (U = 1 eV on Cr)", "starting_structure": "a calculated one from the Alexandria database"}, "values": {"refractive_index_at_long_wavelengths": 2.54, "electronic_permittivity": 6.53, "refractive_index_at_589_nm": 1.55, "refractive_index_at_589_nm_by_polarisation": {"across c": 1.3, "along c": 2.04}, "birefringence_at_long_wavelengths": 0.586, "birefringence_at_589_nm": 0.74, "abbe_number": null, "onset_of_direct_absorption_at_1_per_μm_eV": 1.56, "onset_above_band_gap_eV": 0.18, "onset_of_direct_absorption_at_10_per_μm_eV": 1.57, "direct_absorption_at_589_nm_per_μm": 23, "efficiency_of_an_ideal_solar_cell_0.5_μm_thick_by_direct_absorption_percent": 23.9}, "ground_state": {"method": "r²SCAN+U", "program": "dft", "energy_above_hull_meV_per_atom": 111, "magnetic_order": "ferromagnetic", "kind_of_order_is_decided_in_this_method": false}, "notes_on_the_results": {"notes": ["Every transition is moved up by 0.86 eV, which makes the least direct gap 1.56 eV, as in HSE06. The band gap in HSE06 is 1.39 eV, and without phonons nothing is absorbed between the two.", "The transition across r²SCAN+U's least direct gap, at a point near k = (0.37, 0.24, 0), is weak: its Kane energy 2|p|²/m is 0.16 eV, as a mean over polarisations (0.24 across c and 0.01 along c). That is summed over the 2 transitions within about 0.03 eV of the lowest. No transition at that point up to 3.0 eV higher has a mean Kane energy of 1 eV. But absorption is strong just above that gap, so the transition across the least direct gap doesn't describe the edge.", "The polarisations' onsets lie close together: their spread, from where one reaches 1 per μm to where all do, is 0.01 eV.", "Up to 9 eV, the mean ε₂, smoothed, has peaks of 12 at 1.7 eV, 0.85 at 3.5 eV, 3.3 at 5.1 eV and 6.3 at 7.5 eV.", "Light of 589 nm lies above the direct gap, so the index there is the real part of a complex one, which we haven't tested and which can change fast with the wavelength. The mean index doesn't rise from 656 nm to 486, where it is 2.22 and 1.56, so it has no Abbe number.", "The mean indices, the absorption, its onsets and the efficiency are from n and k averaged over the three principal polarisations, whose permittivities are the eigenvalues of the complex tensor. The electronic permittivity is the mean of those eigenvalues in the static limit, and so needn't be the mean index squared. At 589 nm the three polarisations have indices of 1.30, 1.30 and 2.04, and coefficients 4πk/λ of 34, 34 and 0.99 per μm. Where the polarisations differ much, a real film or powder can be far from their mean, depending on its grains' size and orientation. Strong transitions at lower photon energies push at least one polarisation's ε₁ near or below zero there. Local fields and those transitions' lifetimes would move and weaken that resonance, so the values at this wavelength are only rough.", "Sunlight (AM1.5G) offers 33.4 mA/cm² above the band gap of 1.39 eV, of which a film 500 nm thick on a mirror, with no reflection at its front, absorbs 24.0. With only the radiative loss of a perfect absorber with that gap, a film's efficiency would be 23.9%. That is as uncertain as the absorption near the edge.", "The shift exceeds the gap that it corrects, so the strength of the absorption near the edge is uncertain. Where that absorption is strong, the index is uncertain too, even at long wavelengths. In a magnet one shift for all transitions is crude, and those within an ion's own shell, which colour many such crystals, are missing. If p, d or f levels of Te form a band edge, spin–orbit coupling mixes them, which can brighten a weak or forbidden transition, though not one that parity forbids.", "The remaining notes are on the crystal's structure and ground state.", "The magnetic order is undecided, since the lowest states are too close to rank with confidence."]}, "run_times": {"this_property": ["HSE06 single point with band energies (24 atoms, 48 k-points, bands at 5 k-points, spin-polarised): 2.8 min on 16 vCPUs (AMD EPYC).", "r²SCAN+U single point with independent-particle optics, 2 runs (24 atoms, 196 k-points, spin-polarised): 76 s (1 k-point for the optics, 60 empty bands) and 6.4 min (93 empty bands) on 16 vCPUs.", "Together these used 2.8 vCPU-hours."]}}